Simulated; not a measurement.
{"formula": "Nb2Te3", "space_group": "C2/m", "property": "shifts of the vibrations at Γ with pressure", "method": {"name": "harmonic modes at Γ, from force constants by displacements in r²SCAN+rVV10, in cells with 2% less and more volume, with the shape and atoms relaxed", "program": "The DFT code, with our own scripts for the modes and their slopes", "known_error": "In our only test on a metal, Sb, the slope was nearly twice the measured one, while in 14 insulators without moments, half of 62 measured slopes, all under 10 cm⁻¹ per GPa, were met within 0.4."}, "notes": ["A Grüneisen parameter is −d ln ν/d ln V, and a slope is that times the frequency over the bulk modulus, both at zero pressure and 0 K.", "In our tests, two codes' Grüneisen parameters differed by up to 0.15 for lines above 170 cm⁻¹, and mostly by up to 0.4 for those from 90 to 150, and none under 90 was compared. For a line near 90 cm⁻¹ that pressure softens fast, they were −5.9 and −4.4.", "In our tests on 20 non-magnetic metals in r²SCAN, 1.5 times the k-points along each axis changed the highest line's Grüneisen parameter by 3% or less in 18, and by 10 and 14% in the other two.", "The cell's angles change too, so the axes' changes needn't add up to the volume's.", "The k-points can move a metal's low modes far: in our tests a denser mesh raised one by half in one metal, and made a large imaginary one real in another.", "The values leave out spin–orbit coupling."], "caution": "Some of these results are doubtful; see the notes after them.", "structure": {"cell": {"a": 15.151, "b": 3.696, "c": 10.544, "beta": 122.94}, "sites": [["Nb", "4i", 0.1684, 0, 0.3836], ["Nb", "4i", 0.2565, 0, 0.1267], ["Te", "4i", 0.09, 0, 0.8247], ["Te", "4i", 0.3727, 0, 0.4579], ["Te", "4i", 0.376, 0, 0.8478]], "relaxed_in": "r²SCAN+rVV10", "starting_structure": "a calculated one from the Materials Project"}, "values": {"highest_mode_slope_cm-1_per_GPa": 1.8, "highest_mode_gruneisen_parameter": 0.33, "least_gruneisen_parameter_of_modes_from_50_cm-1": 0.12, "modes": [{"frequency_cm-1": 51, "symmetry": "Bu", "allowed_in": "infrared", "gruneisen_parameter": 11.4, "slope_cm-1_per_GPa": 12.6, "kinetic_energy_and_motion": "Te 59%, Nb 41%"}, {"frequency_cm-1": 67, "symmetry": "Bg", "allowed_in": "Raman", "gruneisen_parameter": 2.4, "slope_cm-1_per_GPa": 3.5, "kinetic_energy_and_motion": "Te 66%, Nb 34%"}, {"frequency_cm-1": 76, "symmetry": "Ag", "allowed_in": "Raman", "gruneisen_parameter": 1.5, "slope_cm-1_per_GPa": 2.5, "kinetic_energy_and_motion": "Te 80%, Nb 20%"}, {"frequency_cm-1": 84, "symmetry": "Ag", "allowed_in": "Raman", "gruneisen_parameter": 1.2, "slope_cm-1_per_GPa": 2.1, "kinetic_energy_and_motion": "Te 76%, Nb 24%"}, {"frequency_cm-1": 88, "symmetry": "Bg", "allowed_in": "Raman", "gruneisen_parameter": 0.7, "slope_cm-1_per_GPa": 1.4, "kinetic_energy_and_motion": "Te 81%, Nb 19%"}, {"frequency_cm-1": 89, "symmetry": "Au", "allowed_in": "infrared", "gruneisen_parameter": 1.2, "slope_cm-1_per_GPa": 2.3, "kinetic_energy_and_motion": "Te 72%, Nb 28%"}, {"frequency_cm-1": 98, "symmetry": "Ag", "allowed_in": "Raman", "gruneisen_parameter": 1.8, "slope_cm-1_per_GPa": 3.9, "kinetic_energy_and_motion": "Te 85%"}, {"frequency_cm-1": 98, "symmetry": "Bu", "allowed_in": "infrared", "gruneisen_parameter": 1.0, "slope_cm-1_per_GPa": 2.2, "kinetic_energy_and_motion": "Te 75%, Nb 25%"}, {"frequency_cm-1": 119, "symmetry": "Ag", "allowed_in": "Raman", "gruneisen_parameter": 0.6, "slope_cm-1_per_GPa": 1.6, "kinetic_energy_and_motion": "Te 76%, Nb 24%"}, {"frequency_cm-1": 123, "symmetry": "Bg", "allowed_in": "Raman", "gruneisen_parameter": 0.9, "slope_cm-1_per_GPa": 2.5, "kinetic_energy_and_motion": "Te 99%"}, {"frequency_cm-1": 132, "symmetry": "Au", "allowed_in": "infrared", "gruneisen_parameter": 0.9, "slope_cm-1_per_GPa": 2.7, "kinetic_energy_and_motion": "Te 98%"}, {"frequency_cm-1": 135, "symmetry": "Bu", "allowed_in": "infrared", "gruneisen_parameter": 0.9, "slope_cm-1_per_GPa": 2.5, "kinetic_energy_and_motion": "Te 93%"}, {"frequency_cm-1": 143, "symmetry": "Bu", "allowed_in": "infrared", "gruneisen_parameter": 1.5, "slope_cm-1_per_GPa": 4.7, "kinetic_energy_and_motion": "Te 92%"}, {"frequency_cm-1": 152, "symmetry": "Ag", "allowed_in": "Raman", "gruneisen_parameter": 1.3, "slope_cm-1_per_GPa": 4.3, "kinetic_energy_and_motion": "Te 89%"}, {"frequency_cm-1": 157, "symmetry": "Ag", "allowed_in": "Raman", "gruneisen_parameter": 1.0, "slope_cm-1_per_GPa": 3.5, "kinetic_energy_and_motion": "Te 95%"}, {"frequency_cm-1": 166, "symmetry": "Bg", "allowed_in": "Raman", "gruneisen_parameter": 1.3, "slope_cm-1_per_GPa": 4.5, "kinetic_energy_and_motion": "Nb 75%, Te 25%; stretches Nb–Te"}, {"frequency_cm-1": 171, "symmetry": "Au", "allowed_in": "infrared", "gruneisen_parameter": 1.55, "slope_cm-1_per_GPa": 5.7, "kinetic_energy_and_motion": "Nb 69%, Te 31%; stretches Nb–Te"}, {"frequency_cm-1": 174, "symmetry": "Bu", "allowed_in": "infrared", "gruneisen_parameter": 0.59, "slope_cm-1_per_GPa": 2.2, "kinetic_energy_and_motion": "Nb 73%, Te 27%; stretches Nb–Te"}, {"frequency_cm-1": 183, "symmetry": "Bg", "allowed_in": "Raman", "gruneisen_parameter": 2.01, "slope_cm-1_per_GPa": 8.0, "kinetic_energy_and_motion": "Nb 70%, Te 30%; stretches Nb–Te"}, {"frequency_cm-1": 184, "symmetry": "Bu", "allowed_in": "infrared", "gruneisen_parameter": 0.31, "slope_cm-1_per_GPa": 1.2, "kinetic_energy_and_motion": "Nb 52%, Te 48%; stretches Nb–Te"}, {"frequency_cm-1": 186, "symmetry": "Au", "allowed_in": "infrared", "gruneisen_parameter": 0.12, "slope_cm-1_per_GPa": 0.5, "kinetic_energy_and_motion": "Nb 68%, Te 32%; stretches Nb–Te"}, {"frequency_cm-1": 200, "symmetry": "Ag", "allowed_in": "Raman", "gruneisen_parameter": 0.79, "slope_cm-1_per_GPa": 3.4, "kinetic_energy_and_motion": "Nb 65%, Te 35%; stretches Nb–Te"}, {"frequency_cm-1": 216, "symmetry": "Ag", "allowed_in": "Raman", "gruneisen_parameter": 0.29, "slope_cm-1_per_GPa": 1.4, "kinetic_energy_and_motion": "Nb 74%, Te 26%; stretches Nb–Te"}, {"frequency_cm-1": 225, "symmetry": "Ag", "allowed_in": "Raman", "gruneisen_parameter": 0.22, "slope_cm-1_per_GPa": 1.1, "kinetic_energy_and_motion": "Nb 80%, Te 20%; stretches Nb–Te"}, {"frequency_cm-1": 229, "symmetry": "Ag", "allowed_in": "Raman", "gruneisen_parameter": 0.26, "slope_cm-1_per_GPa": 1.3, "kinetic_energy_and_motion": "Nb 83%, Te 17%; stretches Nb–Te"}, {"frequency_cm-1": 237, "symmetry": "Bu", "allowed_in": "infrared", "gruneisen_parameter": 0.25, "slope_cm-1_per_GPa": 1.3, "kinetic_energy_and_motion": "Nb 63%, Te 37%; stretches Nb–Te"}, {"frequency_cm-1": 247, "symmetry": "Bu", "allowed_in": "infrared", "gruneisen_parameter": 0.33, "slope_cm-1_per_GPa": 1.8, "kinetic_energy_and_motion": "Nb 66%, Te 34%; stretches Nb–Te"}], "bulk_modulus_GPa": 46, "percent_change_of_axes_for_1_percent_of_volume": {"a": 0.55, "b": 0.09, "c": 0.12}}, "ground_state": {"method": "r²SCAN+rVV10", "program": "dft", "energy_above_hull_meV_per_atom": 19, "magnetic_order": "none"}, "notes_on_the_results": {"notes": ["If it's really a metal, free electrons largely hide the infrared lines.", "A separate calculation of its harmonic spectrum, by frozen waves, found no imaginary mode at its own wavevectors."]}, "run_times": {"this_property": ["r²SCAN+rVV10 relaxation in a fixed cell, 9 runs (10 atoms, 400 k-points): from 23 s (3 steps) to 40 s (4 steps) on 16 vCPUs (AMD EPYC), summing to 4.7 min.", "r²SCAN+rVV10 finite-difference Γ-point phonons with their ground state, 3 runs (10 atoms, 400 k-points): 14 to 15 min each on 16 vCPUs (AMD EPYC), summing to 43 min.", "Together these used 13 vCPU-hours."]}}